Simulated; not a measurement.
{"property": "formation energy and charge levels of a defect in a 2D semiconductor or insulator", "host": "monolayer ZrSe₂ (1T)", "formula": "ZrSe2", "defect": "Pd on a site of Se", "symbol": "Pd_Se", "series": ["Atoms on a site of Se, in monolayer ZrSe₂, with what is put in changing", "Monolayers with Pd on the site of an anion, with the host changing"], "method": "Plane-wave PAW DFT in our DFT code, on a free-standing monolayer that repeats only in its plane, with no symmetry and no vibrations. r²SCAN+rVV10 made 59 rough relaxations in a cell of 36 sites at one k-point, from different sites, remade bonds, random moves and net spins, and from the lowest neutral shapes among 120 relaxations in a learned potential. The search had no starts from the learned potential PET-MAD. In 3,051 other cases its starts gave a neutral form over 0.1 eV (4% of a typical gap) below the other first starts' in 1.0%, and such a form of another defect in 2.4%. That test covered only neutral states. r²SCAN+rVV10 relaxed the lowest few at each charge in the main cell of 108 sites at Γ, and HSE06, which has no dispersion here, relaxed the lowest few of those, and each charge's shape at the next. r²SCAN+rVV10 also tried HSE06's lowest. rev-vdW-DF2 relaxed only r²SCAN+rVV10's lowest, or failing that HSE06's. Each of these three functionals has its own lattice, which is held. Forces were brought under 0.025 eV/Å. The charges from −2 to +2 were tried. The screened hybrid is a single point on HSE06's structure. It is r²SCAN with a share of exact exchange that follows the sheet's calculated screening, from 7% at short range to 100% at long range. Spin–orbit coupling is only in the values that name it, which are single points with any moment along the normal. Each listed charge's lowest state in the main cell was tested by our DFT code's search for lower electronic states. A charged cell is corrected to a lone defect by our own form of the dielectric-slab correction (after Komsa and others, Phys. Rev. X 4, 031044), with r²SCAN+rVV10's static polarisabilities and the far atoms' potentials.", "lab_check_and_known_error": "This kind missed its lab check for levels, sites and ionisation energies, and passed it for the type of doping. The levels were measured by tunnelling in Mo and W dichalcogenides on substrates, while these sheets are free, and are themselves uncertain by 0.1 to 0.35 eV. With spin–orbit shifts added, HSE06's one-electron levels missed 21 measured depths by 0.30 eV on average (14% of the gap, against a mark of 10%), mostly by being shallower, and ordered 87% of clearly different pairs rightly. Its charge transition levels missed 12 by 0.29 eV (15%), the screened hybrid's by 0.27 (14%), and both ordered only 55% rightly. HSE06 had the measured type of doping in 24 of 26 cases, and the site, shape or spin in 10 of 14, some of them measured on thicker crystals, and two hosts' ionisation energies missed by 3% on average. Before doubtful measurements were set aside those were 25 of 29, 10 of 15 and, for three hosts, 6%. No formation energy was checked against a measurement. In r²SCAN+rVV10, and mostly in Mo and W dichalcogenides, a cell about twice as large moved formation energies and levels by 0.02 eV on average (under 1% of the mean energy or gap), though a shallow carrier's can move by 0.2. In that functional VASP repeated 49 formation energies to 0.02 eV on average (0.7% of their mean size), and 99 levels to under 0.01 eV (0.3% of the gap). In 59 cases from across this kind, a search with three times the starts found an HSE06 state that was over 0.1 eV lower (4% of a typical gap) at 10 of 195 charges, by up to 0.85 eV, though at none in a Mo or W dichalcogenide.", "definitions": "A defect counts as named while its guests stay near their sites and no other atom leaves its own by most of a bond. Other defects of the same atoms, such as swaps, weren't searched in full. Charge transition levels are thermodynamic, between the lowest shapes and spins found at each charge, and include the weakly screened energy of charging a sheet in vacuum. Of the band gaps, only the screened hybrid's and G₀W₀'s have that energy too, so a level just beyond another method's edge (a negative depth) can be inside a free sheet's gap. The screened hybrid's depths can be a few tenths of an eV too large, as its gap is mostly wider than G₀W₀'s and lacks spin–orbit coupling. A substrate or a dielectric would narrow the gap, and make donors and acceptors shallower. A carrier spreads over the cell if its mean weight on the outer half of the atoms is over 60% of that on all. A charge that is only such a carrier isn't counted, and a method that doesn't hold a charge has no value for its levels. A defect that is positive at mid-gap acts as a donor, and one that is negative as an acceptor, while a neutral one may still be a deep trap. There two charges are given where a level lies within 0.1 eV, and a neutral defect's spread carrier counts as given up. The screening length is 2π times the in-plane polarisability. One-electron levels are Kohn–Sham eigenvalues above that method's valence band, aligned by the far atoms with no charge correction. They're among the ten bands on either side of the last filled one, less those that spread over the cell. Without spin or spin–orbit coupling each holds two electrons. HSE06's solid reservoirs have r²SCAN+rVV10's cells, which are scaled to its own minimum unless they hold layers, chains or molecules. In a limit that is rich in one of the host's elements, the monolayer sets the other's, and no further compound is considered. A method in which the monolayer is unstable against its elements has no such limits. Heights count from the bent sheet, and nearest atoms are in Å from the defect's middle, with z along the normal. Moments are Hirshfeld's. A small v is a vacancy.", "notes": ["HSE06 suits metals poorly, so its formation energies that rest on metallic Pd are less sure, though the levels don't rest on that. In HSE06, r²SCAN+rVV10 and rev-vdW-DF2 that metal has a cohesion of about 3.0, 4.4 and 4.0 eV an atom.", "In r²SCAN+rVV10 the level to the charge +2 lies well inside the valence band, and isn't listed.", "At the charge -1, r²SCAN+rVV10 didn't hold a further electron at the defect.", "At the charge -2, r²SCAN+rVV10 didn't hold a further electron at the defect.", "In HSE06 the charge +1 is stable over less than 0.15 eV, which is within the method's error."], "host_values": {"lattice_constants_Å": {"HSE06": [3.792], "r²SCAN+rVV10": [3.793], "rev-vdW-DF2": [3.777]}, "bonds_in_HSE06_Å": {"Zr–Se": [2.69]}, "band_gap_eV": {"HSE06": 1.21, "screened hybrid": 1.82, "r²SCAN+rVV10": 0.84, "rev-vdW-DF2": 0.46, "r²SCAN+rVV10 with spin–orbit coupling": 0.69, "G₀W₀ from r²SCAN, on HSE06's structure": 1.74}, "valence_band_from_the_vacuum_eV": {"HSE06": -6.18, "screened hybrid": -6.5, "r²SCAN+rVV10": -5.99, "rev-vdW-DF2": -5.76, "r²SCAN+rVV10 with spin–orbit coupling": -5.83}, "static_screening_length_in_r²SCAN+rVV10_Å": 169.1, "carriers_trapped_by_the_perfect_sheet": {"about": "In the same cells and methods, the sheet with no defect was searched for a pair of holes or of electrons that traps itself, from joined atoms and broken bonds, and in HSE06 for a single carrier, from a few distortions. A positive depth means that they are lower trapped than in the band, and a negative one that the state is metastable. No barrier to trapping was calculated, and none of this was checked against a measurement.", "states": [{"carriers": "two holes", "structure_in_HSE06": "Of the host's atoms, these have drawn together: Se–Se from 3.79 to 2.39 Å. Of the host's atoms, these have drawn apart: Se–Zr from 2.69 to 3.69 Å (×2). The sheet bends by 0.3 Å across the cell.", "transition": "(+2/0)", "above_the_valence_band_eV": {"HSE06": -0.48, "screened hybrid": -0.25, "r²SCAN+rVV10": -0.73}}]}, "formation_energy_eV_per_formula_unit": {"HSE06": -4.71, "r²SCAN+rVV10": -4.49, "rev-vdW-DF2": -3.9}}, "formation_energy_when_neutral_eV": {"caution": "Some of these results are doubtful; see the notes after them.", "from fcc Pd and solid Se (P3_121)": {"HSE06": 2.31, "r²SCAN+rVV10": 2.71, "rev-vdW-DF2": 2.26}, "on the two limits": "They are lower bounds, since a guest's own compounds with the host's elements may form first, which can raise them by several eV.", "Zr-rich, with Pd from fcc Pd": {"HSE06": -0.04, "r²SCAN+rVV10": 0.47, "rev-vdW-DF2": 0.31}, "Se-rich, with Pd from fcc Pd": {"HSE06": 2.31, "r²SCAN+rVV10": 2.71, "rev-vdW-DF2": 2.26}, "notes_on_the_results": {"caution": ["The defect overlaps its images, so this value depends on the cell's size. In r²SCAN+rVV10 it moves by +0.15 eV from Γ to the zone's boundary."]}}, "charge_with_the_Fermi_level_at_mid_gap": {"HSE06": "0", "screened hybrid": "0", "r²SCAN+rVV10": "0", "rev-vdW-DF2": "0"}, "charges_stable_within_the_gap": {"HSE06": [1, 0], "screened hybrid": [1, 0]}, "charge_transition_levels": [{"transition": "(+1/0)", "from_the_vacuum_eV": {"HSE06": -6.04, "screened hybrid": -6.15, "r²SCAN+rVV10": -6.13, "r²SCAN+rVV10 with spin–orbit coupling": -6.12}, "above_the_valence_band_eV": {"HSE06": 0.14, "screened hybrid": 0.35, "r²SCAN+rVV10": -0.15, "r²SCAN+rVV10 with spin–orbit coupling": -0.29}, "below_the_conduction_band_eV": {"HSE06": 1.07, "screened hybrid": 1.47, "r²SCAN+rVV10": 0.99, "r²SCAN+rVV10 with spin–orbit coupling": 0.98}}], "agreement_of_the_methods": "HSE06, r²SCAN+rVV10 and rev-vdW-DF2 agree on the sign of the formation energy from the elements, and span 0.45 eV, or 17% of the largest. HSE06, screened hybrid, r²SCAN+rVV10 and rev-vdW-DF2 agree on its charge at mid-gap. From the vacuum, the 3 functionals' (+1/0) levels span 0.11 eV, or 9% of HSE06's gap.", "states": [{"charge": 1, "method": "HSE06", "net_spin_μB": 1, "structure": "One Pd lies 0.14 Å inwards from a site of Se, with 3 Zr at 2.79 (×2) and 2.80 Å. The sheet bends by 0.3 Å across the cell.", "largest_moments_μB": ["Pd 0.25", "Zr 0.11", "Zr 0.11", "Zr 0.11"], "Bader_charges_e": ["Pd -0.48"], "one_electron_levels_in_the_gap_eV": {"HSE06": ["0.67: down, empty, 35% on Zr, 34% on Se, 32% on Pd"], "r²SCAN+rVV10 with spin–orbit coupling": ["0.02: empty"]}, "charge_correction_eV": 0.42, "nearest_atoms": ["Pd 0.00 0.00 1.17", "Zr 0.00 -2.26 -0.44", "Zr 1.97 1.15 -0.44", "Zr -1.98 1.15 -0.44", "Se 1.80 -3.14 1.32", "Se -1.81 -3.14 1.32", "Se 3.64 0.03 1.33", "Se -3.64 0.03 1.32", "Se -1.83 3.16 1.32", "Se 1.83 3.16 1.33", "Se 1.94 -1.10 -1.88", "Se -1.94 -1.10 -1.88", "Se 0.00 2.25 -1.88"]}, {"charge": 0, "method": "HSE06", "net_spin_μB": 0, "structure": "One Pd lies 0.06 Å inwards from a site of Se, with 3 Zr at 2.70 Å. The sheet bends by 0.2 Å across the cell.", "Bader_charges_e": ["Pd -0.82"], "one_electron_levels_in_the_gap_eV": {"HSE06": [], "r²SCAN+rVV10 with spin–orbit coupling": []}, "nearest_atoms": ["Pd 0.00 0.00 1.32", "Zr 0.00 -2.15 -0.29", "Zr 1.87 1.08 -0.30", "Zr -1.87 1.08 -0.29", "Se 1.84 -3.19 1.40", "Se 3.68 0.01 1.40", "Se 1.84 3.19 1.40", "Se -1.84 -3.19 1.40", "Se -3.68 0.01 1.40", "Se -1.85 3.19 1.40", "Se 1.95 -1.12 -1.82", "Se 0.00 2.25 -1.82", "Se -1.95 -1.12 -1.82"]}], "run_times": ["r²SCAN+rVV10 single point in our DFT code (36 atoms): 15 s on 4 vCPUs (AMD EPYC).", "r²SCAN+rVV10 rough relaxations of the search, up to eight in turn, in our DFT code, 13 runs (36 atoms): 67 to 952 s each on 4 vCPUs (AMD EPYC 9755).", "relaxations with a learned potential, and not DFT (36 atoms): 2 s on one shared H100.", "r²SCAN+rVV10 single point in our DFT code, 4 runs (108 atoms): 42 to 227 s each on 16 vCPUs (AMD EPYC, AMD EPYC 9755).", "r²SCAN+rVV10 relaxation in our DFT code, 5 runs (108 atoms): 167 to 431 s each on 16 vCPUs (AMD EPYC 9755, Intel Xeon 6975P-C).", "HSE06 single point in our DFT code (108 atoms): 16 s on one H200.", "HSE06 relaxation in our DFT code, 2 runs (108 atoms): 19 to 24 s each on one H100.", "HSE06 search for a lower electronic state in our DFT code, 2 runs (108 atoms): 43 to 61 s each on one H100.", "r²SCAN+rVV10 search for a lower electronic state in our DFT code, 2 runs (108 atoms): 421 to 648 s each on 16 vCPUs (AMD EPYC 9755).", "screened hybrid single point in our DFT code (108 atoms): 32 s on one H200.", "screened hybrid single point with a search for a lower electronic state in our DFT code, 2 runs (108 atoms): 52 to 116 s each on one H100.", "rev-vdW-DF2 single point in our DFT code (108 atoms): 57 s on 16 vCPUs (AMD EPYC).", "rev-vdW-DF2 relaxation with a search for a lower electronic state in our DFT code, 2 runs (108 atoms): 197 to 562 s each on 16 vCPUs (AMD EPYC 9755).", "r²SCAN+rVV10 spin–orbit single point in our DFT code (108 atoms): 15 s on one H200.", "r²SCAN+rVV10 spin–orbit single point with a search for a lower electronic state in our DFT code, 2 runs (108 atoms): 30 to 45 s each on one H100."]}